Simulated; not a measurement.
{"formula": "Zr6Fe2Pd", "space_group": "Immm", "property": "Bader charges", "method": {"name": "r²SCAN, with Bader's analysis of the density", "program": "our DFT code", "known_error": "In our tests on over 100 crystals, our DFT code's and VASP's mean charges of an element differed by 0.01 e in the median, and by about 0.3 e at most, in perchlorates, where our DFT code's match a calculation with all the electrons."}, "notes": ["Sites are numbered by element in the order of the structure's list, and are given only where an element's atoms differ by 0.05 e or more.", "A Bader charge is not an oxidation state: in a salt it's usually smaller, and in an alloy it also counts how the atoms share the space.", "Our own script averages the atoms' charges, and gives any maximum of the density on a bond between two like atoms of a non-metal or metalloid to those atoms.", "The remaining notes are on the crystal's structure and ground state.", "r²SCAN puts the magnetic metals Cr, Fe and Co too low in energy beside many of their compounds, so one that has been made can seem unstable, most of all where that element is among its competing phases.", "r²SCAN can give a metal moments that are too large, or that the real one lacks, and can choose the wrong order."], "caution": "Some of these results are doubtful; see the notes after them.", "values": {"mean_charges_e": null}, "structure": {"cell": {"a": 8.674, "b": 8.816, "c": 9.197}, "sites": [["Zr", "8l", 0, 0.3043, 0.2404], ["Zr", "8m", 0.1936, 0, 0.1729], ["Zr", "8n", 0.2815, 0.313, 0], ["Fe", "4g", 0, 0.1596, 0], ["Fe", "4i", 0, 0, 0.3816], ["Pd", "2b", 0, 0.5, 0.5], ["Pd", "2d", 0.5, 0, 0.5]], "relaxed_in": "r²SCAN", "starting_structure": "a calculated one from the Alexandria database"}, "ground_state": {"method": "r²SCAN", "program": "our DFT code", "energy_above_hull_meV_per_atom": 124, "magnetic_order": "ferromagnetic", "kind_of_order_is_decided_in_this_method": false}, "notes_on_the_results": {"notes": ["A run for this analysis departs from the ground state's: a moment differs by 3.14 μB. So one of the two isn't converged, or they are in different states. For that reason its figures, which follow, don't count as the crystal's values.", "Bader charges, in e, as each element's mean: Zr +0.97, Fe −1.83 and Pd −2.16.", "Where an element's atoms differ, their charges by site are: Zr1 +0.87, Zr2 +0.97, Zr3 +1.07, Pd1 −2.34 and Pd2 −1.98.", "The atoms' regions have mean volumes, in Å³, of: Zr 18.0, Fe 20.0 and Pd 27.8.", "The remaining notes are on the crystal's structure and ground state.", "The magnetic order is undecided, since the lowest states are too close to rank with confidence."]}, "run_times": {"this_property": ["Our DFT code, r²SCAN single point with Bader charges (18 atoms, 256 k-points, spin-polarised): 22 min on 16 vCPUs (Intel Xeon)."]}}